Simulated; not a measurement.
{"formula": "AuSe", "space_group": "C2/c", "property": "band gap", "method": {"name": "HSE06, without phonons or spin–orbit coupling, but for the values that name the coupling", "program": "dft", "known_error": "In our tests HSE06 closed several narrow gaps, of up to 0.3 eV, and an optical one of 0.75 eV. A zero can also be false where the real crystal has a lower symmetry."}, "notes": ["The calculation keeps the crystal's symmetry, so it could miss a gap that needs orbitals or charges to order, or atoms to pair."], "caution": "The crystal's structure or ground state is in some doubt; see the notes after the results.", "values": {"band_gap_eV": 0.0, "band_gap_with_spin_orbit_eV": 0.0}, "measured": ["Measured on AuSe (α, C2/m): band gap 0.6 eV (bulk).", "Measured on AuSe (β, C2/m): band gap 0.7 eV (bulk)."], "structure": {"cell": {"a": 6.171, "b": 4.764, "c": 6.597, "beta": 109.6}, "sites": [["Au", "4c", 0.25, 0.25, 0], ["Se", "4e", 0, 0.1017, 0.25]], "relaxed_in": "r²SCAN", "starting_structure": "a calculated one from the Alexandria database"}, "ground_state": {"method": "r²SCAN", "program": "dft", "energy_above_hull_meV_per_atom": 33, "band_gap_eV": 0.0, "band_gap_with_spin_orbit_eV": 0.0, "magnetic_order": "none"}, "notes_on_the_results": {"notes": ["When HSE06 is made self-consistent with spin–orbit coupling, there is still no gap.", "The remaining notes are on the crystal's structure and ground state.", "The crystal lies 33 meV per atom above another structure of this formula, a measured one (COD 1510294) in space group C2/m."]}, "run_times": {"this_property": ["HSE06 single point with band energies (4 atoms, 192 k-points, bands at 11 k-points): 15 s on 16 vCPUs (AMD EPYC).", "r²SCAN+SOC single point with band energies (4 atoms, 300 k-points, with a search for the band edges over many further k-points): 14 s on 16 vCPUs (AMD EPYC).", "HSE06+SOC single point with band energies (4 atoms, 192 k-points, bands at 2 k-points): 2.0 min on 16 vCPUs (AMD EPYC).", "Together these used 39 vCPU-minutes."]}}